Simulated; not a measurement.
{"formula": "YbV(AsO4)2", "space_group": "C2/m", "property": "Bader charges", "method": {"name": "r²SCAN+U (U = 1 eV on V), with Bader's analysis of the density", "program": "our DFT code", "known_error": "In our tests on over 100 crystals, our DFT code's and VASP's mean charges of an element differed by 0.01 e in the median, and by about 0.3 e at most, in perchlorates, where our DFT code's match a calculation with all the electrons."}, "notes": ["Sites are numbered by element in the order of the structure's list, and are given only where an element's atoms differ by 0.05 e or more.", "A Bader charge is not an oxidation state: in a salt it's usually smaller, and in an alloy it also counts how the atoms share the space.", "Our own script averages the atoms' charges, and gives any maximum of the density on a bond between two like atoms of a non-metal or metalloid to those atoms.", "Electrons between the atoms, as in an electride, count as an atom's unless the density has a maximum there.", "The values leave out spin–orbit coupling.", "The remaining notes are on the crystal's structure and ground state.", "r²SCAN binds trivalent Yb too weakly, by about 0.6 eV for each Yb atom beyond its usual error, and divalent YbCl₂ by 0.4, in our tests against measurement. It also puts Yb's filled 4f levels too high, which narrows the gap of a compound of divalent Yb or closes it.", "r²SCAN+U can choose the wrong magnetic order, or give one to a crystal that really has none."], "caution": "The crystal's structure or ground state is in some doubt; see the notes after the results.", "values": {"mean_charges_e": {"Yb": 2.17, "V": 2.09, "As": 2.85, "O": -1.24}, "charges_of_unlike_sites_e": {"O1": -1.18, "O2": -1.26, "O3": -1.27}, "mean_basin_volumes_Å3": {"Yb": 13.1, "V": 7.7, "As": 7.7, "O": 14.5}}, "structure": {"cell": {"a": 8.027, "b": 5.529, "c": 6.858, "beta": 91.59}, "sites": [["Yb", "2a", 0, 0, 0], ["V", "2c", 0, 0, 0.5], ["As", "4i", 0.3622, 0, 0.7308], ["O", "4i", 0.2362, 0, 0.5313], ["O", "4i", 0.2741, 0, 0.9472], ["O", "8j", 0.0183, 0.2441, 0.2758]], "relaxed_in": "r²SCAN+U (U = 1 eV on V)", "starting_structure": "a calculated one from the Alexandria database"}, "ground_state": {"method": "r²SCAN+U", "program": "our DFT code", "energy_above_hull_meV_per_atom": 36, "magnetic_order": "ferrimagnetic", "kind_of_order_is_decided_in_this_method": false}, "notes_on_the_results": {"notes": ["The remaining notes are on the crystal's structure and ground state.", "The magnetic order is undecided, since the lowest states are too close to rank with confidence.", "The ground state's Fermi level lies about 0.1 eV below a gap of about 1.3 eV, with 1 hole between them for every 12 atoms.", "The crystal comes out as a metal with its U, which suits insulators: a U favours moments, and an order of charges or orbitals that would open a gap can be missed."]}, "run_times": {"this_property": ["Our DFT code, r²SCAN+U single point with Bader charges (12 atoms, 576 k-points, spin-polarised): 3.4 min on 16 vCPUs (Intel Xeon)."]}}